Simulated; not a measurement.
{"material": "amorphous NdTaO₄ on GaN", "family": "amorphous insulators on GaN and silicon carbide", "design": {"channel": "GaN", "host": "Ta", "guest": "Nd", "share": 0.5, "nitrogen": 0}, "what": "one periodic stack of amorphous NdTaO₄ and GaN(0001), with two interfaces", "formula": "Ga120Nd17Ta17H18N120O77", "method": "Quenched from the melt with the learned potential PET-MAD, and partly relaxed in r²SCAN (our DFT code) with the channel's inner planes held. The barriers use this stack's line-up, HSE06 edges for the channel, and dielectric-dependent PBE0 edges for the vibrating glass. The channel is two mirrored halves, whose backs are capped with hydrogen and face each other across a gap.", "check_against_measurements": {"summary": "Barriers for holes were compared with 18 photoemission values from three groups, mostly of simple oxides on GaN. A change of insulator within one group's values was 0.63 eV off, against 1.03 eV for predicting no change, but among the metal oxides alone it was hardly better than predicting no change. Barriers for electrons failed the same check (1.6 eV off, no better than no change), and oxynitrides, the interface's own dipole and the other properties are unchecked.", "properties": {"barrier for holes": {"bar": "missed, with an error in a change of 0.63 eV, where 0.5 was allowed and predicting no change gives 1.03", "least_change_taken_as_resolved": "0.65 eV"}}, "failed": {"barrier for electrons": "an error in a change of 1.63 eV, against a bar of 0.50 and 1.60 for predicting no change"}}, "known_limit": "Against 12 measured cases on GaN and SiC, ten of this method's conduction edges were within about 0.8 eV, as often high as low. MgO's was about 3 eV too low, and that of an oxide of Al and Ti 1.5 eV too high. So a change in the barrier for electrons between insulators was no better than predicting none. Where our DFT code holds a lanthanide's 4f shell in the core, it uses pslibrary's PAW files with an added f projector. That projector was set by agreement with VASP, so a repeat in VASP isn't wholly independent.", "caveats": ["The learned potential treated Nd as La. DFT has Nd with its 4f shell in the core, so the edges leave out any 4f levels.", "By our own rule, a cell is partly crystallised if its cations' strongest Bragg peak is over half a perfect crystal's. Glassy ones have 0.15 to 0.4 of it, and some lie between.", "The hybrid's gaps of these glasses can miss those of real films by about 2 eV either way. Silica's is 9.9 eV against a measured 8.9 (Afanas'ev and Stesmans, 2000), and MgO's barriers on GaN are 2.3 eV for holes and 0.1 for electrons, against a measured 1.2 and 2.8 (Supardan and colleagues, 2019)."], "against_photoemission": "This very pair wasn't compared. In the check's Ta₂O₅ on GaN, the insulator's conduction edge over the channel's valence edge is 0.78 eV above one group's measured value, and the barrier for holes is 0.44 eV above one group's measured value. This design may miss by another amount.", "quench_ps": 13.8, "partly_crystallised": false, "strongest_bragg_peak_of_the_cations": 0.249, "barriers_ev": {"electrons": 1.869, "holes": 0.89}, "r2scan_gap_at_one_k_point_ev": 2.426, "largest_force_left_ev_angstrom": 0.143, "structure_from_learned_potential": {"lattice_angstrom": [[9.567, 5.524, 0.0], [-9.567, 5.524, 0.0], [0.0, 0.0, 46.716]], "sites_fractional": [["Ga", 0.998, 0.4964, 0.5996], ["Ga", 0.1644, 0.8275, 0.6012], ["Ga", 0.0034, 0.9987, 0.6036], ["Ga", 0.1647, 0.331, 0.5976], ["Ga", 0.3305, 0.6645, 0.6], ["Ga", 0.3335, 0.172, 0.6019], ["Ga", 0.4982, 0.4988, 0.5995], ["Ga", 0.6644, 0.8351, 0.5992], ["Ga", 0.4933, 0.9985, 0.6005], ["Ga", 0.6614, 0.331, 0.6011], ["Ga", 0.8318, 0.6655, 0.5931], ["Ga", 0.8336, 0.1646, 0.6033], ["N", 0.164, 0.6634, 0.5862], ["N", 0.3267, 0.9998, 0.5878], ["N", 0.165, 0.163, 0.5868], ["N", 0.3332, 0.5006, 0.5863], ["N", 0.4963, 0.8326, 0.5863], ["N", 0.4991, 0.333, 0.586], ["N", 0.6655, 0.668, 0.5864], ["N", 0.836, 0.9995, 0.5881], ["N", 0.6652, 0.1649, 0.5884], ["N", 0.83, 0.4966, 0.5869], ["N", 0.0004, 0.8316, 0.587], ["N", 0.9957, 0.3298, 0.5866], ["Ga", 0.1667, 0.6667, 0.5448], ["Ga", 0.3327, 0.0006, 0.5456], ["Ga", 0.1667, 0.1653, 0.5452], ["Ga", 0.3334, 0.5005, 0.5446], ["Ga", 0.4991, 0.8335, 0.5448], ["Ga", 0.4995, 0.3325, 0.5448], ["Ga", 0.665, 0.667, 0.5439], ["Ga", 0.8348, 0.0009, 0.5459], ["Ga", 0.6669, 0.1661, 0.5458], ["Ga", 0.8328, 0.4977, 0.5442], ["Ga", 0.0024, 0.8357, 0.5445], ["Ga", 0.9987, 0.332, 0.5449], ["N", 0.0, 0.5, 0.5313], ["N", 0.1667, 0.8333, 0.5313], ["N", 0.0, 0.0, 0.5313], ["N", 0.1667, 0.3333, 0.5313], ["N", 0.3333, 0.6667, 0.5313], ["N", 0.3333, 0.1667, 0.5313], ["N", 0.5, 0.5, 0.5313], ["N", 0.6667, 0.8333, 0.5313], ["N", 0.5, 0.0, 0.5313], ["N", 0.6667, 0.3333, 0.5313], ["N", 0.8333, 0.6667, 0.5313], ["N", 0.8333, 0.1667, 0.5313], ["Ga", 0.0, 0.5, 0.4894], ["Ga", 0.1667, 0.8333, 0.4894], ["Ga", 0.0, 0.0, 0.4894], ["Ga", 0.1667, 0.3333, 0.4894], ["Ga", 0.3333, 0.6667, 0.4894], ["Ga", 0.3333, 0.1667, 0.4894], ["Ga", 0.5, 0.5, 0.4894], ["Ga", 0.6667, 0.8333, 0.4894], ["Ga", 0.5, 0.0, 0.4894], ["Ga", 0.6667, 0.3333, 0.4894], ["Ga", 0.8333, 0.6667, 0.4894], ["Ga", 0.8333, 0.1667, 0.4894], ["N", 0.1667, 0.6667, 0.4757], ["N", 0.3333, 1.0, 0.4757], ["N", 0.1667, 0.1667, 0.4757], ["N", 0.3333, 0.5, 0.4757], ["N", 0.5, 0.8333, 0.4757], ["N", 0.5, 0.3333, 0.4757], ["N", 0.6667, 0.6667, 0.4757], ["N", 0.8333, 1.0, 0.4757], ["N", 0.6667, 0.1667, 0.4757], ["N", 0.8333, 0.5, 0.4757], ["N", 0.0, 0.8333, 0.4757], ["N", 1.0, 0.3333, 0.4757], ["Ga", 0.1667, 0.6667, 0.4338], ["Ga", 0.3333, 1.0, 0.4338], ["Ga", 0.1667, 0.1667, 0.4338], ["Ga", 0.3333, 0.5, 0.4338], ["Ga", 0.5, 0.8333, 0.4338], ["Ga", 0.5, 0.3333, 0.4338], ["Ga", 0.6667, 0.6667, 0.4338], ["Ga", 0.8333, 1.0, 0.4338], ["Ga", 0.6667, 0.1667, 0.4338], ["Ga", 0.8333, 0.5, 0.4338], ["Ga", 0.0, 0.8333, 0.4338], ["Ga", 1.0, 0.3333, 0.4338], ["N", 0.0, 0.5, 0.4201], ["N", 0.1667, 0.8333, 0.4201], ["N", 0.0, 0.0, 0.4201], ["N", 0.1667, 0.3333, 0.4201], ["N", 0.3333, 0.6667, 0.4201], ["N", 0.3333, 0.1667, 0.4201], ["N", 0.5, 0.5, 0.4201], ["N", 0.6667, 0.8333, 0.4201], ["N", 0.5, 0.0, 0.4201], ["N", 0.6667, 0.3333, 0.4201], ["N", 0.8333, 0.6667, 0.4201], ["N", 0.8333, 0.1667, 0.4201], ["Ga", 0.0, 0.5, 0.3782], ["Ga", 0.1667, 0.8333, 0.3782], ["Ga", 0.0, 0.0, 0.3782], ["Ga", 0.1667, 0.3333, 0.3782], ["Ga", 0.3333, 0.6667, 0.3782], ["Ga", 0.3333, 0.1667, 0.3782], ["Ga", 0.5, 0.5, 0.3782], ["Ga", 0.6667, 0.8333, 0.3782], ["Ga", 0.5, 0.0, 0.3782], ["Ga", 0.6667, 0.3333, 0.3782], ["Ga", 0.8333, 0.6667, 0.3782], ["Ga", 0.8333, 0.1667, 0.3782], ["N", 0.1667, 0.6667, 0.3645], ["N", 0.3333, 1.0, 0.3645], ["N", 0.1667, 0.1667, 0.3645], ["N", 0.3333, 0.5, 0.3645], ["N", 0.5, 0.8333, 0.3645], ["N", 0.5, 0.3333, 0.3645], ["N", 0.6667, 0.6667, 0.3645], ["N", 0.8333, 1.0, 0.3645], ["N", 0.6667, 0.1667, 0.3645], ["N", 0.8333, 0.5, 0.3645], ["N", 0.0, 0.8333, 0.3645], ["N", 1.0, 0.3333, 0.3645], ["H", 0.3333, 1.0, 0.3427], ["H", 0.1667, 0.1667, 0.3427], ["H", 0.3333, 0.5, 0.3427], ["H", 0.5, 0.8333, 0.3427], ["H", 0.6667, 0.6667, 0.3427], ["H", 0.6667, 0.1667, 0.3427], ["H", 0.8333, 0.5, 0.3427], ["H", 0.0, 0.8333, 0.3427], ["H", 1.0, 0.3333, 0.3427], ["Ga", 0.9978, 0.4977, 0.0001], ["Ga", 0.1678, 0.831, 0.9986], ["Ga", 0.9987, 0.9998, 0.0024], ["Ga", 0.1637, 0.333, 0.0028], ["Ga", 0.3308, 0.6647, 0.0017], ["Ga", 0.3279, 0.1658, 0.003], ["Ga", 0.502, 0.4949, 0.0001], ["Ga", 0.663, 0.8282, 0.0014], ["Ga", 0.4977, 0.9992, 0.0011], ["Ga", 0.6648, 0.33, 0.0002], ["Ga", 0.8344, 0.6643, 0.001], ["Ga", 0.8275, 0.1588, 0.998], ["N", 0.1636, 0.6639, 0.0144], ["N", 0.3306, 0.998, 0.0136], ["N", 0.1629, 0.1663, 0.0161], ["N", 0.3359, 0.4992, 0.0137], ["N", 0.4975, 0.8318, 0.0142], ["N", 0.4988, 0.3294, 0.0146], ["N", 0.6669, 0.664, 0.0139], ["N", 0.8291, 0.9956, 0.0141], ["N", 0.6657, 0.1648, 0.0136], ["N", 0.8319, 0.4967, 0.0138], ["N", 0.0018, 0.8319, 0.0131], ["N", 0.9921, 0.3282, 0.013], ["Ga", 0.166, 0.6665, 0.0558], ["Ga", 0.3327, 0.9991, 0.0557], ["Ga", 0.1662, 0.1666, 0.0569], ["Ga", 0.3344, 0.5001, 0.0558], ["Ga", 0.4998, 0.8334, 0.056], ["Ga", 0.5004, 0.3333, 0.056], ["Ga", 0.6668, 0.6664, 0.0558], ["Ga", 0.8327, 0.0001, 0.0558], ["Ga", 0.6671, 0.1668, 0.0554], ["Ga", 0.8332, 0.4994, 0.0556], ["Ga", 0.0008, 0.8329, 0.0554], ["Ga", 0.9979, 0.3323, 0.0554], ["N", 0.0, 0.5, 0.0693], ["N", 0.1667, 0.8333, 0.0693], ["N", 0.0, 0.0, 0.0693], ["N", 0.1667, 0.3333, 0.0693], ["N", 0.3333, 0.6667, 0.0693], ["N", 0.3333, 0.1667, 0.0693], ["N", 0.5, 0.5, 0.0693], ["N", 0.6667, 0.8333, 0.0693], ["N", 0.5, 0.0, 0.0693], ["N", 0.6667, 0.3333, 0.0693], ["N", 0.8333, 0.6667, 0.0693], ["N", 0.8333, 0.1667, 0.0693], ["Ga", 0.0, 0.5, 0.1112], ["Ga", 0.1667, 0.8333, 0.1112], ["Ga", 0.0, 0.0, 0.1112], ["Ga", 0.1667, 0.3333, 0.1112], ["Ga", 0.3333, 0.6667, 0.1112], ["Ga", 0.3333, 0.1667, 0.1112], ["Ga", 0.5, 0.5, 0.1112], ["Ga", 0.6667, 0.8333, 0.1112], ["Ga", 0.5, 0.0, 0.1112], ["Ga", 0.6667, 0.3333, 0.1112], ["Ga", 0.8333, 0.6667, 0.1112], ["Ga", 0.8333, 0.1667, 0.1112], ["N", 0.1667, 0.6667, 0.1249], ["N", 0.3333, 1.0, 0.1249], ["N", 0.1667, 0.1667, 0.1249], ["N", 0.3333, 0.5, 0.1249], ["N", 0.5, 0.8333, 0.1249], ["N", 0.5, 0.3333, 0.1249], ["N", 0.6667, 0.6667, 0.1249], ["N", 0.8333, 1.0, 0.1249], ["N", 0.6667, 0.1667, 0.1249], ["N", 0.8333, 0.5, 0.1249], ["N", 0.0, 0.8333, 0.1249], ["N", 1.0, 0.3333, 0.1249], ["Ga", 0.1667, 0.6667, 0.1668], ["Ga", 0.3333, 1.0, 0.1668], ["Ga", 0.1667, 0.1667, 0.1668], ["Ga", 0.3333, 0.5, 0.1668], ["Ga", 0.5, 0.8333, 0.1668], ["Ga", 0.5, 0.3333, 0.1668], ["Ga", 0.6667, 0.6667, 0.1668], ["Ga", 0.8333, 1.0, 0.1668], ["Ga", 0.6667, 0.1667, 0.1668], ["Ga", 0.8333, 0.5, 0.1668], ["Ga", 0.0, 0.8333, 0.1668], ["Ga", 1.0, 0.3333, 0.1668], ["N", 0.0, 0.5, 0.1805], ["N", 0.1667, 0.8333, 0.1805], ["N", 0.0, 0.0, 0.1805], ["N", 0.1667, 0.3333, 0.1805], ["N", 0.3333, 0.6667, 0.1805], ["N", 0.3333, 0.1667, 0.1805], ["N", 0.5, 0.5, 0.1805], ["N", 0.6667, 0.8333, 0.1805], ["N", 0.5, 0.0, 0.1805], ["N", 0.6667, 0.3333, 0.1805], ["N", 0.8333, 0.6667, 0.1805], ["N", 0.8333, 0.1667, 0.1805], ["Ga", 0.0, 0.5, 0.2224], ["Ga", 0.1667, 0.8333, 0.2224], ["Ga", 0.0, 0.0, 0.2224], ["Ga", 0.1667, 0.3333, 0.2224], ["Ga", 0.3333, 0.6667, 0.2224], ["Ga", 0.3333, 0.1667, 0.2224], ["Ga", 0.5, 0.5, 0.2224], ["Ga", 0.6667, 0.8333, 0.2224], ["Ga", 0.5, 0.0, 0.2224], ["Ga", 0.6667, 0.3333, 0.2224], ["Ga", 0.8333, 0.6667, 0.2224], ["Ga", 0.8333, 0.1667, 0.2224], ["N", 0.1667, 0.6667, 0.2361], ["N", 0.3333, 1.0, 0.2361], ["N", 0.1667, 0.1667, 0.2361], ["N", 0.3333, 0.5, 0.2361], ["N", 0.5, 0.8333, 0.2361], ["N", 0.5, 0.3333, 0.2361], ["N", 0.6667, 0.6667, 0.2361], ["N", 0.8333, 1.0, 0.2361], ["N", 0.6667, 0.1667, 0.2361], ["N", 0.8333, 0.5, 0.2361], ["N", 0.0, 0.8333, 0.2361], ["N", 1.0, 0.3333, 0.2361], ["H", 0.3333, 1.0, 0.2579], ["H", 0.1667, 0.1667, 0.2579], ["H", 0.3333, 0.5, 0.2579], ["H", 0.5, 0.8333, 0.2579], ["H", 0.6667, 0.6667, 0.2579], ["H", 0.6667, 0.1667, 0.2579], ["H", 0.8333, 0.5, 0.2579], ["H", 0.0, 0.8333, 0.2579], ["H", 1.0, 0.3333, 0.2579], ["O", 0.3233, 0.673, 0.64], ["Ta", 0.6795, 0.4359, 0.8735], ["O", 0.8384, 0.1625, 0.6426], ["Ta", 0.1944, 0.3409, 0.6747], ["O", 0.5093, 0.4163, 0.7475], ["Nd", 0.8484, 0.977, 0.672], ["O", 0.1614, 0.0184, 0.9181], ["O", 0.9411, 0.3269, 0.8856], ["O", 0.3002, 0.1678, 0.9639], ["O", 0.818, 0.5212, 0.9053], ["O", 0.1429, 0.4736, 0.6842], ["O", 0.4076, 0.464, 0.8079], ["Ta", 0.3994, 0.7396, 0.7214], ["O", 0.2884, 0.7028, 0.8544], ["O", 0.1536, 0.7962, 0.6409], ["O", 0.4747, 0.8233, 0.9148], ["Ta", 0.2757, 0.9899, 0.8113], ["Ta", 0.1384, 0.6378, 0.6628], ["O", 0.9658, 0.6682, 0.8211], ["O", 0.3562, 0.1831, 0.8045], ["O", 0.3216, 0.7958, 0.6868], ["O", 0.6569, 0.3423, 0.6406], ["O", 0.1549, 0.322, 0.9636], ["O", 0.3412, 0.6532, 0.7936], ["O", 0.9165, 0.6808, 0.7553], ["O", 0.5046, 0.716, 0.6902], ["O", 0.5614, 0.3566, 0.9093], ["O", 0.2935, 0.3142, 0.9165], ["Nd", 0.486, 0.9126, 0.8683], ["O", 0.8597, 0.1212, 0.7212], ["O", 0.7899, 0.3925, 0.8519], ["O", 0.8066, 0.0585, 0.7801], ["O", 0.4618, 0.9743, 0.6397], ["O", 0.1154, 0.7338, 0.9031], ["Nd", 0.3351, 0.455, 0.7611], ["O", 0.833, 0.6515, 0.9611], ["O", 0.6581, 0.1078, 0.906], ["O", 0.5004, 0.9995, 0.9609], ["O", 0.6635, 0.4961, 0.6898], ["O", 0.5206, 0.5007, 0.638], ["Nd", 0.0458, 0.0427, 0.7366], ["Ta", 0.5264, 0.3767, 0.6646], ["O", 0.5045, 0.205, 0.688], ["O", 0.5004, 0.2909, 0.8558], ["O", 0.1866, 0.9232, 0.8461], ["O", 0.0814, 0.1684, 0.6911], ["Ta", 0.6274, 0.9578, 0.9398], ["O", 0.147, 0.448, 0.8346], ["Ta", 0.153, 0.9057, 0.8875], ["Ta", 0.8087, 0.1961, 0.7512], ["Ta", 0.9439, 0.7678, 0.7922], ["O", 0.7586, 0.7238, 0.7958], ["O", 0.4195, 0.8857, 0.7434], ["Ta", 0.3498, 0.6031, 0.8307], ["O", 0.7832, 0.1077, 0.9598], ["O", 0.2413, 0.5816, 0.7348], ["O", 0.1848, 0.8157, 0.9593], ["Nd", 0.8788, 0.8448, 0.9284], ["O", 0.9603, 0.3452, 0.7707], ["O", 0.7503, 0.9395, 0.9097], ["O", 0.3892, 0.4801, 0.8603], ["O", 0.3565, 0.1998, 0.6412], ["Nd", 0.5538, 0.8905, 0.7829], ["O", 0.9622, 0.8562, 0.88], ["O", 0.8621, 0.8596, 0.7123], ["O", 0.0043, 0.0178, 0.9631], ["O", 0.1743, 0.3285, 0.6364], ["O", 0.5428, 0.7704, 0.8361], ["Nd", 0.1669, 0.3558, 0.8828], ["O", 0.6196, 0.128, 0.7625], ["Nd", 0.4732, 0.1982, 0.7376], ["O", 0.2086, 0.5538, 0.9109], ["O", 0.3135, 0.6556, 0.962], ["Nd", 0.7813, 0.8157, 0.8437], ["Nd", 0.0062, 0.5419, 0.7375], ["O", 0.6653, 0.6407, 0.9171], ["Ta", 0.6916, 0.4999, 0.9375], ["O", 0.9918, 0.9514, 0.8081], ["Nd", 0.0088, 0.1923, 0.8071], ["Ta", 0.1562, 0.1829, 0.9418], ["Ta", 0.8373, 0.1356, 0.8929], ["Nd", 0.0241, 0.5549, 0.858], ["O", 0.9995, 0.5027, 0.639], ["O", 0.1926, 0.2124, 0.8453], ["O", 0.6408, 0.8355, 0.6386], ["Ta", 0.3769, 0.325, 0.835], ["O", 0.0146, 0.9781, 0.6419], ["O", 0.4263, 0.9633, 0.8159], ["O", 0.6923, 0.5899, 0.8568], ["O", 0.0064, 0.1502, 0.9116], ["O", 0.0369, 0.6469, 0.6932], ["O", 0.0164, 0.5182, 0.96], ["Nd", 0.4413, 0.5915, 0.9278], ["Ta", 0.1648, 0.6521, 0.9397], ["O", 0.5286, 0.4925, 0.9611], ["O", 0.6596, 0.3383, 0.9606], ["Nd", 0.2651, 0.0102, 0.6712], ["O", 0.8172, 0.0649, 0.8563], ["O", 0.1646, 0.886, 0.7812], ["Ta", 0.4981, 0.8425, 0.6607], ["O", 0.1463, 0.2285, 0.7695], ["O", 0.5246, 0.71, 0.7465], ["O", 0.3696, 0.3796, 0.6879], ["O", 0.246, 0.0591, 0.7194], ["Nd", 0.7403, 0.2417, 0.6755], ["O", 0.6237, 0.9928, 0.6837], ["Nd", 0.6968, 0.6417, 0.7288], ["O", 0.637, 0.8147, 0.9613], ["O", 0.799, 0.3358, 0.7249], ["O", 0.3572, 0.9995, 0.8896], ["Nd", 0.4429, 0.1411, 0.93]]}, "structure_after_r2scan": {"lattice_angstrom": [[9.567, 5.524, 0.0], [-9.567, 5.524, 0.0], [0.0, 0.0, 46.716]], "sites_fractional": [["Ga", 0.0045, 0.5005, 0.6002], ["Ga", 0.1698, 0.8315, 0.6025], ["Ga", 0.0051, 0.0017, 0.6034], ["Ga", 0.1691, 0.3325, 0.5983], ["Ga", 0.3369, 0.6686, 0.6002], ["Ga", 0.3387, 0.1739, 0.6024], ["Ga", 0.5026, 0.501, 0.5992], ["Ga", 0.6723, 0.8388, 0.5993], ["Ga", 0.4993, 0.0009, 0.6006], ["Ga", 0.6677, 0.3344, 0.6012], ["Ga", 0.8365, 0.6684, 0.5943], ["Ga", 0.8387, 0.1684, 0.6037], ["N", 0.1699, 0.6679, 0.5866], ["N", 0.3321, 0.0018, 0.588], ["N", 0.1701, 0.1653, 0.5868], ["N", 0.337, 0.5027, 0.5864], ["N", 0.503, 0.8355, 0.5863], ["N", 0.5043, 0.3355, 0.586], ["N", 0.6705, 0.6706, 0.5862], ["N", 0.8397, 0.0042, 0.5874], ["N", 0.6701, 0.1679, 0.5883], ["N", 0.8364, 0.5004, 0.587], ["N", 0.0053, 0.8339, 0.5874], ["N", 0.0016, 0.3338, 0.5869], ["Ga", 0.1673, 0.6674, 0.5452], ["Ga", 0.333, 0.0006, 0.546], ["Ga", 0.1673, 0.1656, 0.5455], ["Ga", 0.3336, 0.5007, 0.5448], ["Ga", 0.5, 0.8338, 0.545], ["Ga", 0.5, 0.3325, 0.545], ["Ga", 0.6659, 0.6674, 0.5442], ["Ga", 0.8352, 0.0018, 0.5458], ["Ga", 0.6676, 0.1664, 0.5461], ["Ga", 0.8335, 0.4984, 0.5446], ["Ga", 0.003, 0.8358, 0.5451], ["Ga", 0.9994, 0.3325, 0.5453], ["N", 0.0, 0.5, 0.5313], ["N", 0.1667, 0.8333, 0.5313], ["N", 0.0, 0.0, 0.5313], ["N", 0.1667, 0.3333, 0.5313], ["N", 0.3333, 0.6667, 0.5313], ["N", 0.3333, 0.1667, 0.5313], ["N", 0.5, 0.5, 0.5313], ["N", 0.6667, 0.8333, 0.5313], ["N", 0.5, 0.0, 0.5313], ["N", 0.6667, 0.3333, 0.5313], ["N", 0.8333, 0.6667, 0.5313], ["N", 0.8333, 0.1667, 0.5313], ["Ga", 0.0, 0.5, 0.4894], ["Ga", 0.1667, 0.8333, 0.4894], ["Ga", 0.0, 0.0, 0.4894], ["Ga", 0.1667, 0.3333, 0.4894], ["Ga", 0.3333, 0.6667, 0.4894], ["Ga", 0.3333, 0.1667, 0.4894], ["Ga", 0.5, 0.5, 0.4894], ["Ga", 0.6667, 0.8333, 0.4894], ["Ga", 0.5, 0.0, 0.4894], ["Ga", 0.6667, 0.3333, 0.4894], ["Ga", 0.8333, 0.6667, 0.4894], ["Ga", 0.8333, 0.1667, 0.4894], ["N", 0.1667, 0.6667, 0.4757], ["N", 0.3333, 1.0, 0.4757], ["N", 0.1667, 0.1667, 0.4757], ["N", 0.3333, 0.5, 0.4757], ["N", 0.5, 0.8333, 0.4757], ["N", 0.5, 0.3333, 0.4757], ["N", 0.6667, 0.6667, 0.4757], ["N", 0.8333, 1.0, 0.4757], ["N", 0.6667, 0.1667, 0.4757], ["N", 0.8333, 0.5, 0.4757], ["N", 0.0, 0.8333, 0.4757], ["N", 1.0, 0.3333, 0.4757], ["Ga", 0.1667, 0.6667, 0.4338], ["Ga", 0.3333, 1.0, 0.4338], ["Ga", 0.1667, 0.1667, 0.4338], ["Ga", 0.3333, 0.5, 0.4338], ["Ga", 0.5, 0.8333, 0.4338], ["Ga", 0.5, 0.3333, 0.4338], ["Ga", 0.6667, 0.6667, 0.4338], ["Ga", 0.8333, 1.0, 0.4338], ["Ga", 0.6667, 0.1667, 0.4338], ["Ga", 0.8333, 0.5, 0.4338], ["Ga", 0.0, 0.8333, 0.4338], ["Ga", 1.0, 0.3333, 0.4338], ["N", 0.0, 0.5, 0.4201], ["N", 0.1667, 0.8333, 0.4201], ["N", 0.0, 0.0, 0.4201], ["N", 0.1667, 0.3333, 0.4201], ["N", 0.3333, 0.6667, 0.4201], ["N", 0.3333, 0.1667, 0.4201], ["N", 0.5, 0.5, 0.4201], ["N", 0.6667, 0.8333, 0.4201], ["N", 0.5, 0.0, 0.4201], ["N", 0.6667, 0.3333, 0.4201], ["N", 0.8333, 0.6667, 0.4201], ["N", 0.8333, 0.1667, 0.4201], ["Ga", 0.0, 0.5, 0.3782], ["Ga", 0.1667, 0.8333, 0.3782], ["Ga", 0.0, 0.0, 0.3782], ["Ga", 0.1667, 0.3333, 0.3782], ["Ga", 0.3333, 0.6667, 0.3782], ["Ga", 0.3333, 0.1667, 0.3782], ["Ga", 0.5, 0.5, 0.3782], ["Ga", 0.6667, 0.8333, 0.3782], ["Ga", 0.5, 0.0, 0.3782], ["Ga", 0.6667, 0.3333, 0.3782], ["Ga", 0.8333, 0.6667, 0.3782], ["Ga", 0.8333, 0.1667, 0.3782], ["N", 0.1667, 0.6667, 0.3645], ["N", 0.3333, 1.0, 0.3645], ["N", 0.1667, 0.1667, 0.3645], ["N", 0.3333, 0.5, 0.3645], ["N", 0.5, 0.8333, 0.3645], ["N", 0.5, 0.3333, 0.3645], ["N", 0.6667, 0.6667, 0.3645], ["N", 0.8333, 1.0, 0.3645], ["N", 0.6667, 0.1667, 0.3645], ["N", 0.8333, 0.5, 0.3645], ["N", 0.0, 0.8333, 0.3645], ["N", 1.0, 0.3333, 0.3645], ["H", 0.3333, 1.0, 0.3427], ["H", 0.1667, 0.1667, 0.3427], ["H", 0.3333, 0.5, 0.3427], ["H", 0.5, 0.8333, 0.3427], ["H", 0.6667, 0.6667, 0.3427], ["H", 0.6667, 0.1667, 0.3427], ["H", 0.8333, 0.5, 0.3427], ["H", 0.0, 0.8333, 0.3427], ["H", 1.0, 0.3333, 0.3427], ["Ga", 0.9964, 0.499, 0.9993], ["Ga", 0.1652, 0.8321, 0.9979], ["Ga", 0.9985, 0.0009, 0.9991], ["Ga", 0.1615, 0.3324, 0.0024], ["Ga", 0.3289, 0.6669, 0.0007], ["Ga", 0.3282, 0.1681, 0.001], ["Ga", 0.4996, 0.4971, 0.0008], ["Ga", 0.6616, 0.8294, 0.0015], ["Ga", 0.4976, 0.0006, 0.9994], ["Ga", 0.663, 0.3313, 0.0005], ["Ga", 0.833, 0.6665, 0.0012], ["Ga", 0.8273, 0.161, 0.9983], ["N", 0.1623, 0.6654, 0.0138], ["N", 0.3303, 0.9995, 0.0126], ["N", 0.162, 0.1654, 0.015], ["N", 0.3327, 0.5009, 0.0134], ["N", 0.4955, 0.8333, 0.0139], ["N", 0.4967, 0.3308, 0.0146], ["N", 0.6653, 0.6654, 0.0144], ["N", 0.8306, 0.9967, 0.0135], ["N", 0.664, 0.1655, 0.0135], ["N", 0.8314, 0.4983, 0.0137], ["N", 0.0011, 0.8346, 0.0128], ["N", 0.9919, 0.3307, 0.0131], ["Ga", 0.1657, 0.6667, 0.0554], ["Ga", 0.3329, 0.9995, 0.0549], ["Ga", 0.1659, 0.1659, 0.056], ["Ga", 0.3338, 0.5005, 0.0555], ["Ga", 0.4993, 0.8337, 0.0556], ["Ga", 0.4997, 0.3329, 0.0559], ["Ga", 0.6667, 0.6667, 0.0559], ["Ga", 0.8337, 0.0001, 0.0552], ["Ga", 0.6665, 0.1665, 0.0552], ["Ga", 0.8333, 0.4996, 0.0555], ["Ga", 0.0009, 0.8342, 0.055], ["Ga", 0.9978, 0.3328, 0.0552], ["N", 0.0, 0.5, 0.0693], ["N", 0.1667, 0.8333, 0.0693], ["N", 0.0, 0.0, 0.0693], ["N", 0.1667, 0.3333, 0.0693], ["N", 0.3333, 0.6667, 0.0693], ["N", 0.3333, 0.1667, 0.0693], ["N", 0.5, 0.5, 0.0693], ["N", 0.6667, 0.8333, 0.0693], ["N", 0.5, 0.0, 0.0693], ["N", 0.6667, 0.3333, 0.0693], ["N", 0.8333, 0.6667, 0.0693], ["N", 0.8333, 0.1667, 0.0693], ["Ga", 0.0, 0.5, 0.1112], ["Ga", 0.1667, 0.8333, 0.1112], ["Ga", 0.0, 0.0, 0.1112], ["Ga", 0.1667, 0.3333, 0.1112], ["Ga", 0.3333, 0.6667, 0.1112], ["Ga", 0.3333, 0.1667, 0.1112], ["Ga", 0.5, 0.5, 0.1112], ["Ga", 0.6667, 0.8333, 0.1112], ["Ga", 0.5, 0.0, 0.1112], ["Ga", 0.6667, 0.3333, 0.1112], ["Ga", 0.8333, 0.6667, 0.1112], ["Ga", 0.8333, 0.1667, 0.1112], ["N", 0.1667, 0.6667, 0.1249], ["N", 0.3333, 1.0, 0.1249], ["N", 0.1667, 0.1667, 0.1249], ["N", 0.3333, 0.5, 0.1249], ["N", 0.5, 0.8333, 0.1249], ["N", 0.5, 0.3333, 0.1249], ["N", 0.6667, 0.6667, 0.1249], ["N", 0.8333, 1.0, 0.1249], ["N", 0.6667, 0.1667, 0.1249], ["N", 0.8333, 0.5, 0.1249], ["N", 0.0, 0.8333, 0.1249], ["N", 1.0, 0.3333, 0.1249], ["Ga", 0.1667, 0.6667, 0.1668], ["Ga", 0.3333, 1.0, 0.1668], ["Ga", 0.1667, 0.1667, 0.1668], ["Ga", 0.3333, 0.5, 0.1668], ["Ga", 0.5, 0.8333, 0.1668], ["Ga", 0.5, 0.3333, 0.1668], ["Ga", 0.6667, 0.6667, 0.1668], ["Ga", 0.8333, 1.0, 0.1668], ["Ga", 0.6667, 0.1667, 0.1668], ["Ga", 0.8333, 0.5, 0.1668], ["Ga", 0.0, 0.8333, 0.1668], ["Ga", 1.0, 0.3333, 0.1668], ["N", 0.0, 0.5, 0.1805], ["N", 0.1667, 0.8333, 0.1805], ["N", 0.0, 0.0, 0.1805], ["N", 0.1667, 0.3333, 0.1805], ["N", 0.3333, 0.6667, 0.1805], ["N", 0.3333, 0.1667, 0.1805], ["N", 0.5, 0.5, 0.1805], ["N", 0.6667, 0.8333, 0.1805], ["N", 0.5, 0.0, 0.1805], ["N", 0.6667, 0.3333, 0.1805], ["N", 0.8333, 0.6667, 0.1805], ["N", 0.8333, 0.1667, 0.1805], ["Ga", 0.0, 0.5, 0.2224], ["Ga", 0.1667, 0.8333, 0.2224], ["Ga", 0.0, 0.0, 0.2224], ["Ga", 0.1667, 0.3333, 0.2224], ["Ga", 0.3333, 0.6667, 0.2224], ["Ga", 0.3333, 0.1667, 0.2224], ["Ga", 0.5, 0.5, 0.2224], ["Ga", 0.6667, 0.8333, 0.2224], ["Ga", 0.5, 0.0, 0.2224], ["Ga", 0.6667, 0.3333, 0.2224], ["Ga", 0.8333, 0.6667, 0.2224], ["Ga", 0.8333, 0.1667, 0.2224], ["N", 0.1667, 0.6667, 0.2361], ["N", 0.3333, 1.0, 0.2361], ["N", 0.1667, 0.1667, 0.2361], ["N", 0.3333, 0.5, 0.2361], ["N", 0.5, 0.8333, 0.2361], ["N", 0.5, 0.3333, 0.2361], ["N", 0.6667, 0.6667, 0.2361], ["N", 0.8333, 1.0, 0.2361], ["N", 0.6667, 0.1667, 0.2361], ["N", 0.8333, 0.5, 0.2361], ["N", 0.0, 0.8333, 0.2361], ["N", 1.0, 0.3333, 0.2361], ["H", 0.3333, 1.0, 0.2579], ["H", 0.1667, 0.1667, 0.2579], ["H", 0.3333, 0.5, 0.2579], ["H", 0.5, 0.8333, 0.2579], ["H", 0.6667, 0.6667, 0.2579], ["H", 0.6667, 0.1667, 0.2579], ["H", 0.8333, 0.5, 0.2579], ["H", 0.0, 0.8333, 0.2579], ["H", 1.0, 0.3333, 0.2579], ["O", 0.3416, 0.6838, 0.6398], ["Ta", 0.6981, 0.4772, 0.8749], ["O", 0.8529, 0.1776, 0.6427], ["Ta", 0.2151, 0.3446, 0.6749], ["O", 0.5307, 0.4509, 0.746], ["Nd", 0.8683, 0.004, 0.674], ["O", 0.1897, 0.0455, 0.9146], ["O", 0.9479, 0.3313, 0.88], ["O", 0.3112, 0.1769, 0.9618], ["O", 0.8268, 0.5597, 0.9084], ["O", 0.1816, 0.4909, 0.6824], ["O", 0.4203, 0.4867, 0.8071], ["Ta", 0.4101, 0.7512, 0.722], ["O", 0.3073, 0.7311, 0.853], ["O", 0.1715, 0.8084, 0.6423], ["O", 0.4985, 0.8308, 0.9116], ["Ta", 0.2983, 0.0179, 0.8089], ["Ta", 0.157, 0.646, 0.6635], ["O", 0.0136, 0.6944, 0.8175], ["O", 0.3808, 0.211, 0.8045], ["O", 0.3401, 0.8072, 0.6866], ["O", 0.6795, 0.3561, 0.6404], ["O", 0.1469, 0.3143, 0.9636], ["O", 0.355, 0.674, 0.7923], ["O", 0.9296, 0.705, 0.7544], ["O", 0.5249, 0.7284, 0.6915], ["O", 0.5769, 0.3656, 0.9093], ["O", 0.3017, 0.3435, 0.9168], ["Nd", 0.5114, 0.9316, 0.8668], ["O", 0.8555, 0.1613, 0.7155], ["O", 0.813, 0.4455, 0.8526], ["O", 0.8158, 0.0766, 0.7777], ["O", 0.4774, 0.9793, 0.6397], ["O", 0.1235, 0.7505, 0.9008], ["Nd", 0.3543, 0.4785, 0.7611], ["O", 0.8304, 0.6575, 0.9618], ["O", 0.6698, 0.1172, 0.9065], ["O", 0.5025, 0.0025, 0.9591], ["O", 0.6801, 0.5191, 0.6889], ["O", 0.5317, 0.5078, 0.6374], ["Nd", 0.0937, 0.0495, 0.736], ["Ta", 0.5503, 0.3914, 0.664], ["O", 0.5405, 0.224, 0.6871], ["O", 0.5228, 0.3317, 0.8557], ["O", 0.2065, 0.962, 0.8435], ["O", 0.0941, 0.1799, 0.6936], ["Ta", 0.6383, 0.9611, 0.9394], ["O", 0.1603, 0.4721, 0.8336], ["Ta", 0.1725, 0.9265, 0.8847], ["Ta", 0.8172, 0.2156, 0.7502], ["Ta", 0.9598, 0.7857, 0.7921], ["O", 0.7739, 0.7202, 0.7998], ["O", 0.4294, 0.8975, 0.7433], ["Ta", 0.3654, 0.6277, 0.8297], ["O", 0.7866, 0.1125, 0.9606], ["O", 0.2505, 0.5943, 0.7355], ["O", 0.1716, 0.8138, 0.9583], ["Nd", 0.8872, 0.8324, 0.9248], ["O", 0.9755, 0.3608, 0.7698], ["O", 0.7794, 0.959, 0.9131], ["O", 0.3975, 0.5037, 0.8597], ["O", 0.3749, 0.202, 0.6411], ["Nd", 0.5641, 0.9106, 0.7819], ["O", 0.9804, 0.8792, 0.8778], ["O", 0.8848, 0.8912, 0.7144], ["O", 0.0116, 0.0131, 0.9595], ["O", 0.1879, 0.3236, 0.6367], ["O", 0.5605, 0.7949, 0.8328], ["Nd", 0.1749, 0.369, 0.8806], ["O", 0.628, 0.1469, 0.7613], ["Nd", 0.5153, 0.2449, 0.7352], ["O", 0.2052, 0.5627, 0.9086], ["O", 0.3078, 0.6611, 0.9607], ["Nd", 0.7978, 0.8449, 0.8418], ["Nd", 0.0164, 0.5591, 0.7403], ["O", 0.6565, 0.6477, 0.9186], ["Ta", 0.6806, 0.5053, 0.9395], ["O", 0.9892, 0.9685, 0.8065], ["Nd", 0.029, 0.2099, 0.8022], ["Ta", 0.1647, 0.1922, 0.9394], ["Ta", 0.8461, 0.146, 0.8926], ["Nd", 0.049, 0.577, 0.8564], ["O", 0.0176, 0.5137, 0.6394], ["O", 0.2021, 0.2368, 0.843], ["O", 0.6621, 0.8447, 0.6388], ["Ta", 0.3914, 0.3504, 0.8346], ["O", 0.003, 0.981, 0.6413], ["O", 0.4431, 0.9819, 0.8136], ["O", 0.7047, 0.632, 0.8603], ["O", 0.0249, 0.1706, 0.9087], ["O", 0.0541, 0.6429, 0.6947], ["O", 0.0126, 0.5168, 0.959], ["Nd", 0.4357, 0.6, 0.9278], ["Ta", 0.157, 0.6543, 0.9383], ["O", 0.5215, 0.4992, 0.9618], ["O", 0.6516, 0.3406, 0.9612], ["Nd", 0.3222, 0.0223, 0.6718], ["O", 0.7916, 0.0548, 0.8576], ["O", 0.1761, 0.9302, 0.7782], ["Ta", 0.5189, 0.8468, 0.6608], ["O", 0.1685, 0.2454, 0.7659], ["O", 0.5413, 0.7286, 0.7468], ["O", 0.3887, 0.3766, 0.6876], ["O", 0.2917, 0.0809, 0.718], ["Nd", 0.7632, 0.2555, 0.6773], ["O", 0.639, 0.0046, 0.6823], ["Nd", 0.7097, 0.6694, 0.7266], ["O", 0.6269, 0.8134, 0.962], ["O", 0.8027, 0.3664, 0.7275], ["O", 0.3764, 0.0119, 0.8873], ["Nd", 0.4551, 0.1471, 0.9286]]}, "definitions": "The barrier for holes is the channel's valence edge less the insulator's, and that for electrons is the insulator's conduction edge less the channel's. By our own rule, the glass's valence edge passes over one filled level for every 20 anions, which in oxides usually puts it 0.2 to 0.7 eV under the highest, and with nitrogen can put it further. Its conduction edge passes over up to as many empty levels that are spread over fewer than ten atoms.", "run_times": ["r²SCAN and HSE06 on the channel's crystal in our DFT code (4 atoms): 11 s on 16 vCPUs (Intel Xeon).", "melt, quench and vibrations of the glass with PET-MAD, 6 runs (96 atoms): 1,132 to 1,671 s each on 4 vCPUs (AMD EPYC, Intel Xeon).", "r²SCAN relaxation of the glass in our DFT code, 6 runs (96 atoms): 250 to 911 s each on 16 vCPUs (AMD EPYC, Intel Xeon).", "levels of the glass in our DFT code, once with HSE06 and twice with dielectric-dependent PBE0, 6 runs (96 atoms): 304 to 389 s each on 16 vCPUs (Intel Xeon).", "melt and quench of the insulator on the channel with PET-MAD, 10 runs (279 atoms): 977 to 1,792 s each on 16 vCPUs (AMD EPYC).", "r²SCAN relaxation of the stack in our DFT code, 10 runs (369 atoms): 523 to 951 s each on 16 vCPUs (AMD EPYC, Intel Xeon)."]}